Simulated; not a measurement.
{"formula": "MnIn2AlSe6", "space_group": "C2/c", "property": "plasma frequency and Fermi velocity", "method": {"name": "r²SCAN+rVV10", "program": "The DFT code and BoltzTraP2 26.3.1", "known_error": "In our tests on 28 metals, its plasma frequencies missed the measured ones by 13% in the median and were mostly too high, most of all in the magnets Fe and FeSn, at 1.7 and 2.6 times the measured."}, "notes": ["BoltzTraP2 interpolated the bands from 355 irreducible k-points. The sums over the Fermi surface are at 300 K, without spin–orbit coupling. The plasma frequency is Drude's, unscreened. All electrons are taken to have one mean free path λ, which isn't calculated. Correlations that make electrons heavier are left out.", "These are the figures of the magnetic order that is given, and can change much with that order.", "The remaining notes are on the crystal's structure and ground state.", "r²SCAN+rVV10 can give a metal moments that are too large, or that the real one lacks, and can choose the wrong order."], "caution": "Some of these results are doubtful; see the notes after them.", "values": {"plasma_frequency_eV": 0.37, "rms_fermi_velocity_1e5_m_per_s": 1.39, "resistivity_times_mean_free_path_1e-16_ohm_m2": 565, "lowest_plasma_frequency_eV": 0.24, "highest_plasma_frequency_eV": 0.45, "resistivity_times_mean_free_path_along_best_axis_1e-16_ohm_m2": 355, "resistivity_times_mean_free_path_along_worst_axis_1e-16_ohm_m2": null, "spin_polarisation_of_current_percent": 100}, "structure": {"cell": {"a": 12.467, "b": 11.418, "c": 6.877, "beta": 96.07}, "sites": [["Mn", "4e", 0, 0.0859, 0.25], ["In", "8f", 0.1782, 0.4041, 0.2807], ["Al", "4e", 0, 0.7536, 0.25], ["Se", "8f", 0.1096, 0.0821, 0.6192], ["Se", "8f", 0.1178, 0.2228, 0.079], ["Se", "8f", 0.1335, 0.3907, 0.638]], "relaxed_in": "r²SCAN+rVV10", "starting_structure": "a calculated one from the Alexandria database"}, "ground_state": {"method": "r²SCAN+rVV10", "program": "dft", "energy_above_hull_meV_per_atom": 83, "magnetic_order": "ferromagnetic", "kind_of_order_is_decided_in_this_method": false}, "notes_on_the_results": {"notes": ["The plasma frequency is 0.45 eV at 3° from the normal to the ab plane, 0.39 along b and 0.24 at 3° from a, with a root mean square of 0.37.", "The resistivity times λ is 355 × 10⁻¹⁶ Ω m² normal to the ab plane, 576 along b and 1300 along a, with a harmonic mean of 565. A product of over 999 isn't given as a value, since it is only rough, and the k-mesh's noise can make it far too low.", "The mean plasma frequency is 0.37 eV for the majority spin and 0.00 eV for the minority spin, which add in squares. In these sums the two spins have 0.07 and 0.00 states per eV and atom. With one relaxation time, the current's spin polarisation is 100%, in favour of the majority spin.", "In this method it has few carriers, whose number rests on a slight overlap of the bands, so these figures are only rough.", "The remaining notes are on the crystal's structure and ground state.", "The magnetic order is undecided, since the lowest states are too close to rank with confidence.", "The ground state's bands, in r²SCAN+rVV10, touch or overlap only slightly, and that functional can close a real gap."]}, "run_times": {"this_property": ["r²SCAN+rVV10 single point with band energies, 5 runs (20 atoms, 224 k-points, spin-polarised): from 61 s (bands at 53 k-points) to 4.6 min (bands at 355 k-points) on 16 vCPUs, summing to 12 min.", "BoltzTraP2, band interpolation and Boltzmann transport, 3 runs (20 atoms): from 2 s (6 bands, 53 irreducible k-points) to 3 s (8 bands, 355 irreducible k-points) on 4 vCPUs (Intel Xeon), summing to 7 s.", "Together these used 3.2 vCPU-hours."]}}